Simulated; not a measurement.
{"formula": "Fe5O2F8", "space_group": "P2_1/c", "property": "relaxed structure and formation energy", "method": {"name": "r²SCAN+U (U = 2.5 eV on Fe)", "program": "dft", "known_error": "On oxides and halides with a U in our tests, it missed measured formation enthalpies by 0.03 eV per atom and volumes by 1% on average. Its competing phases and elements may have used any of our builds. Put on one zero, their energies agreed within 0.13 meV per atom in nine of ten, but about one magnetic run in fifty ended in another state."}, "notes": ["A learned potential took the relaxation's first steps, and DFT finished it. No distortion of lower symmetry was looked for, except any that an order of spins or orbitals brings, so the crystal may be unstable against one.", "The hull is built from a list of measured and predicted phases of these elements, in the same method. Most of those were relaxed by a learned potential and then loosely by DFT, which in a few left the potential's cell as it was.", "The energies of the metals with a U, and of O₂, F₂ and Cl₂, each have a shift that is fitted to measured formation enthalpies.", "In our tests on fluorides of Cr and Co, the method favoured the metal's higher valence by about 0.2 eV per metal atom, which bears on the energy above the hull.", "A label such as Fe1 counts that element's sites, in the structure's order.", "The formation energy is relative to Fe's fitted energy, O₂'s fitted energy and F₂'s fitted energy.", "In our tests on five chlorides and bromides, the gap in r²SCAN with a U was up to 1.5 eV too narrow. We have tested no fluoride, whose gap may be several eV too narrow.", "r²SCAN+U can choose the wrong magnetic order, or give one to a crystal that really has none."], "caution": "Some of these results are doubtful; see the notes after them.", "structure": {"cell": {"a": 7.841, "b": 4.675, "c": 10.768, "beta": 116.95}, "sites": [["Fe", "2a", 0, 0, 0], ["Fe", "4e", 0.1992, 0.0344, 0.7812], ["Fe", "4e", 0.3749, 0.0163, 0.5886], ["O", "4e", 0.1752, 0.2049, 0.6207], ["F", "4e", 0.0043, 0.7262, 0.683], ["F", "4e", 0.2256, 0.6741, 0.4565], ["F", "4e", 0.391, 0.1974, 0.4133], ["F", "4e", 0.4048, 0.7062, 0.278]], "relaxed_in": "r²SCAN+U (U = 2.5 eV on Fe)", "before_relaxation": {"source": "a calculated one from the Alexandria database", "space_group": "P2_1/c", "cell": {"a": 7.976, "b": 4.777, "c": 10.86, "beta": 116.72}, "sites": [["Fe", "2a", 0, 0, 0], ["Fe", "4e", 0.1992, 0.0313, 0.7837], ["Fe", "4e", 0.3786, 0.0116, 0.5911], ["O", "4e", 0.1759, 0.2007, 0.6227], ["F", "4e", 0.0048, 0.7265, 0.6854], ["F", "4e", 0.2276, 0.6702, 0.4585], ["F", "4e", 0.3891, 0.1965, 0.4143], ["F", "4e", 0.4033, 0.7016, 0.2778]]}}, "values": {"formation_energy_eV_per_atom": -2.322, "energy_above_hull_meV_per_atom": 47, "band_gap_eV": 1.07, "gap_is_direct": false, "least_direct_gap_eV": 1.88, "density_g_per_cm3": 4.37, "volume_Å3_per_atom": 11.73, "magnetic_order": "ferrimagnetic", "kind_of_order_is_decided_in_this_method": true, "net_moment_μB_per_formula_unit": 2.0, "dimensions_of_bonding": 3, "is_polar": false, "nearest_neighbours_Å": {"Fe–O": 1.83, "Fe–F": 1.98}, "neighbours": {"Fe1": "2 O at 1.97 Å (180° apart) and 4 F (2 at 2.18 and 2 at 2.22 Å) [FeO₂F₄ octahedron, uneven bonds, angles 71 to 109°]", "Fe2 and Fe3": "1 O at 1.83 to 1.96 Å and 5 F at 1.98 to 2.21 Å [FeOF₅ octahedron, angles 77 to 111°]", "O": "3 Fe (1 at 1.83, 1 at 1.96 and 1 at 1.97 Å)", "F1 and F3": "3 Fe at 1.98 to 2.22 Å", "F2 and F4": "3 Fe at 1.98 to 2.21 Å"}, "shortest_distances_of_other_pairs_Å": {"Fe–Fe": 2.97}, "lowest_mixture_of_other_formulas": [{"formula": "FeF2", "space_group": "P4_2/mnm", "share_of_atoms": 0.6, "formation_energy_eV_per_atom": -2.537, "structure_is_from": "the Materials Project"}, {"formula": "Fe2O3", "space_group": "R-3c", "share_of_atoms": 0.222, "formation_energy_eV_per_atom": -1.703, "structure_is_from": "the Materials Project"}, {"formula": "FeF3", "space_group": "R-3c", "share_of_atoms": 0.178, "formation_energy_eV_per_atom": -2.638, "structure_is_from": "the Materials Project"}], "energy_above_that_mixture_meV_per_atom": 47}, "notes_on_the_results": {"notes": ["Through its 2 O and 4 F, Fe1 shares edges with 2 Fe, and corners with 8 Fe (Fe–O/F–Fe 113 to 132°). Through their 1 O and 5 F, Fe2 and Fe3 each share edges with 2 Fe, and corners with 8 Fe (Fe–O/F–Fe 113 to 141°).", "No other structure of this formula was found to lie lower.", "Occupations of the d shells' natural orbitals, out of 1 for each spin, with U = 2.5 eV on Fe: Fe1, majority 1.00 × 3, 0.99, 0.97 and minority 0.99, 0.13, 0.05, 0.04 × 2; Fe2, majority 1.00 × 2, 0.99 × 3 and minority 0.25, 0.17, 0.15, 0.13, 0.06; Fe3, majority 1.00 × 3, 0.99, 0.98 and minority 1.00, 0.11, 0.06, 0.04, 0.03.", "The electrons with a U may settle in several states, and this is the lowest that a search found in this cell.", "The band gap runs from the top of the valence bands at Γ in the minority spin to the bottom of the conduction bands at the zone-boundary point k = (0.5, 0, 0) in the other. The least direct gap within one spin lies at Γ. Here k is in the reciprocal axes of the conventional cell."]}, "run_times": {"relaxation_and_ground_state": ["The learned potential PET-OMat, first guess at the structure, which DFT may not use (30 atoms): 16 s on 4 vCPUs (AMD EPYC).", "r²SCAN+U single point, 94 runs (spin-polarised): from 22 s (30 atoms, 48 k-points, light settings) to 3.1 min (30 atoms, 128 k-points) on 16 vCPUs, summing to 99 min.", "r²SCAN+U single point, 3 runs (30 atoms, light settings): from 33 s (18 k-points, spin-polarised) to 39 s (48 k-points) on 4 vCPUs (Intel Xeon), summing to 1.8 min.", "r²SCAN+U search for the lowest filling of the orbitals, 2 runs (30 atoms, 9 k-points, spin-polarised, light settings): 72 s to 16 min each on 4 vCPUs (Intel Xeon).", "r²SCAN+U relaxation, 3 runs (spin-polarised): from 54 s (30 atoms, 32 k-points, 8 steps) to 3.0 min (30 atoms, 48 k-points, 10 steps) on 16 vCPUs (Intel Xeon), summing to 5.9 min.", "r²SCAN+U single point with band energies, 2 runs (30 atoms, 120 k-points, spin-polarised): 50 s (bands at 31 k-points) and 51 s (bands at 70 k-points) on 16 vCPUs (Intel Xeon).", "Together these used 30 vCPU-hours."]}}